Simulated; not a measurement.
{"material": "amorphous SiO₂/largely crystalline HfO₂ with an oxide layer of 75% B and 25% Nb", "family": "dipole layers between amorphous silica and largely crystalline hafnia", "design": {"dopant": "Nb", "codopant": "B", "share": 75}, "added_cations_1e14_per_cm2": {"B": 5.44, "Nb": 1.81}, "method": "Learned potentials made this structure. NEP89 quenched the two films, and PET-MAD relaxed them, and then, with every mass set to 25 u, melted the middle of the stack at 5000 K, held it at 3200 K for 4.5 ps, cooled it to 1400 K in 9 ps and then to 100 K, and relaxed it. r²SCAN at 500 eV (PAW, Γ point, dipole correction) then relaxed it for up to 12 steps, towards 0.12 eV/Å. Atoms tagged 0 stayed where the potentials put them, and those tagged 2 moved as one body. The undoped stacks' and crystalline oxides' values were calculated beforehand in the DFT code, with the same PAW files. A threshold shift is the vacuum step of a blank, which is the same stack with a layer of HfO₂, less this stack's.", "check_against_measurements": "This method missed its check: for six elements, differences between mean shifts were 0.32 V off, where 0.25 was allowed and predicting no change gives 0.44. That supports a large change's direction, and not its size. The other quantities are unchecked. No measured shift was compared for B. No measured shift was compared for Nb.", "limits": "There is no silicon channel, gate metal or fixed charge, and the layer was put at the interface by hand. The potentials have no explicit long-range electrostatics. PET-MAD's energies favour large dipoles more than r²SCAN's do, so it probably exaggerates differences between layers. The slab's free faces can set its gap. The melt's height is fixed by an assumed volume for each oxide, which the added thickness mostly repeats.", "note": "This is one small glass. Its step scatters from glass to glass by 0.6 to 1.2 V, depending on the layer, so only the mean of many is a prediction. A state's shares are as the DFT code divides it among the atoms, and another division would give other shares.", "zero_of_the_shifts": "The blank only adds HfO₂ to HfO₂, which should shift nothing, yet its vacuum step lies 0.26 ± 0.05 V from that of the stack with no layer, for an unknown cause. So the zero of these shifts is unsure by about that much, and those from the blank were mostly more negative than the measured ones. This layer's mean shift is negative from the blank and positive from the stack with no layer, so the calculation doesn't show which way it moves a threshold.", "threshold_shift_of_all_cells_V": {"mean": -0.099, "standard_error": 0.079, "cells": 126, "mean_from_the_stack_with_no_layer": 0.168}, "r2SCAN": {"vacuum_step_hafnia_less_silica_eV": -1.368, "slab_gap_eV": 3.847, "highest_filled_state_shares": {"Si": 0.0, "O": 0.96, "Hf": 0.04, "B": 0.0, "Nb": 0.0}, "lowest_empty_state_shares": {"Si": 0.01, "O": 0.3, "Hf": 0.03, "B": 0.03, "Nb": 0.63}, "threshold_shift_V": 0.101, "largest_force_left_eV_per_angstrom": 0.088, "dopants": {"B": {"effective_coordination_number": 2.96, "oxygen_bond_angstrom": 1.371, "share_of_its_oxygens_on_Si": 0.41, "share_of_its_oxygens_on_Hf": 0.47}, "Nb": {"effective_coordination_number": 4.21, "oxygen_bond_angstrom": 1.908, "share_of_its_oxygens_on_Si": 0.2, "share_of_its_oxygens_on_Hf": 0.6}}, "Si_O_Si_bridges": 42, "oxygens_on_one_Si": 12, "O_O_bonds": 0}, "structure_from_the_learned_potentials": {"cell_angstrom": [10.5, 10.5, 29.0], "elements": "Si O Si O O O O O O Si O O Si O O O Si O O O Si O O O Si O O O O O Si O Si Si Si Si Si Si O O O O O Si Si O O O Si O O Si O Si Si O O Si O Si O O O O Si O O O O O Si O O O O Hf O O O O Hf O O Hf O Hf Hf O O O O O Hf O Hf O Hf O Hf Hf Hf O Hf O Hf O Hf O Hf O O Hf O O Hf O Hf O O O O O O Hf Hf Hf Hf O O O O Hf O O O O O O O O O Hf O O B O O B O Nb B O O O O O O B O B Nb O B O O O", "tags": "1101011001111011100000001111101011110001110010010010100110011011100100011222211212221212111121121112121222112221121122111211122112222222111122121111111111111111111111", "positions_angstrom": [[7.324, 4.748, 13.289], [7.325, 0.407, 12.968], [9.562, 9.841, 6.52], [0.35, 9.658, 11.776], [8.583, 8.67, 5.912], [10.066, 4.252, 11.239], [0.815, 1.77, 11.858], [3.155, 3.699, 8.075], [9.185, 4.072, 5.815], [3.49, 6.913, 10.96], [2.158, 0.126, 10.139], [0.931, 8.399, 9.549], [7.94, 7.512, 9.579], [2.905, 9.26, 7.808], [3.387, 8.288, 10.145], [5.922, 3.465, 9.943], [2.335, 9.201, 9.351], [1.441, 1.63, 7.511], [7.373, 2.01, 5.995], [2.531, 6.176, 7.525], [7.741, 3.559, 6.446], [5.068, 5.57, 7.805], [2.299, 7.861, 5.584], [6.284, 1.317, 8.266], [1.508, 0.309, 11.651], [1.432, 3.121, 9.833], [10.314, 7.02, 11.57], [4.588, 4.187, 12.122], [6.073, 9.687, 11.018], [8.574, 0.166, 7.537], [6.034, 8.176, 11.673], [7.752, 3.458, 8.102], [2.915, 7.313, 16.441], [6.957, 2.474, 9.18], [5.687, 3.188, 11.526], [6.627, 0.638, 11.496], [7.122, 0.737, 7.01], [2.515, 6.272, 5.908], [0.587, 4.054, 7.531], [3.288, 0.435, 14.986], [5.329, 1.624, 11.723], [3.625, 5.688, 9.902], [2.121, 0.061, 5.607], [1.067, 1.28, 5.942], [9.382, 5.728, 11.252], [4.037, 5.784, 5.431], [10.129, 0.573, 5.608], [2.342, 8.277, 15.301], [3.575, 5.255, 8.359], [0.416, 9.106, 7.032], [7.056, 3.473, 12.353], [7.108, 8.424, 6.611], [8.298, 5.722, 12.481], [5.492, 5.781, 6.244], [1.964, 9.177, 6.482], [6.84, 8.19, 13.079], [2.461, 8.302, 17.714], [1.657, 3.068, 8.247], [7.347, 8.009, 8.171], [0.904, 3.317, 11.347], [8.751, 6.086, 9.768], [6.373, 9.893, 6.452], [4.691, 7.309, 11.969], [1.84, 4.084, 12.437], [10.388, 8.45, 10.795], [0.985, 2.749, 5.233], [1.237, 5.369, 5.359], [7.553, 1.499, 10.409], [6.233, 7.219, 5.978], [6.572, 4.59, 5.918], [0.334, 4.105, 5.93], [8.91, 8.694, 10.154], [3.775, 9.69, 19.773], [2.329, 8.232, 21.947], [0.566, 3.299, 23.762], [4.078, 7.118, 22.233], [5.824, 5.712, 21.748], [2.274, 2.981, 18.516], [3.34, 0.532, 17.53], [7.582, 0.492, 23.699], [5.457, 0.386, 19.684], [4.074, 3.303, 23.76], [0.572, 0.49, 23.704], [4.072, 1.868, 22.235], [7.649, 7.053, 20.151], [0.578, 7.116, 22.24], [9.296, 5.929, 19.634], [7.57, 3.302, 23.758], [7.558, 4.587, 19.645], [0.123, 3.54, 16.138], [5.825, 1.602, 18.067], [7.699, 3.822, 16.873], [9.32, 4.451, 23.335], [6.766, 7.9, 15.797], [5.903, 6.081, 19.579], [2.316, 0.455, 21.75], [9.677, 0.245, 19.554], [8.026, 4.231, 14.706], [7.328, 2.869, 18.682], [2.32, 4.45, 23.335], [4.755, 1.39, 16.254], [5.822, 2.983, 21.94], [2.324, 8.101, 19.68], [4.07, 5.742, 23.701], [0.568, 1.865, 22.233], [4.084, 8.551, 23.762], [8.342, 8.391, 17.087], [0.568, 6.981, 20.048], [5.823, 4.452, 23.329], [7.578, 8.551, 23.76], [5.828, 8.235, 21.938], [1.862, 10.008, 16.284], [0.986, 9.674, 19.794], [9.321, 5.711, 21.754], [0.364, 2.708, 17.93], [3.433, 5.35, 13.728], [9.331, 9.704, 23.331], [9.332, 8.233, 21.946], [8.945, 6.561, 17.644], [0.557, 1.784, 20.092], [8.337, 9.558, 18.666], [0.583, 8.548, 23.767], [5.144, 4.579, 18.504], [3.433, 4.27, 17.549], [2.349, 0.817, 19.404], [7.573, 1.867, 22.229], [5.831, 9.7, 23.33], [6.346, 2.522, 15.355], [8.552, 9.636, 15.251], [5.825, 0.459, 21.748], [7.569, 5.744, 23.707], [7.578, 7.118, 22.234], [4.075, 0.492, 23.703], [2.319, 2.979, 21.95], [9.326, 0.458, 21.743], [2.314, 5.707, 21.752], [0.831, 0.68, 17.816], [4.13, 1.722, 20.127], [4.062, 6.964, 20.056], [10.069, 4.493, 18.453], [0.572, 5.74, 23.712], [2.329, 9.701, 23.335], [7.366, 1.434, 20.144], [9.32, 2.986, 21.942], [4.654, 4.973, 13.265], [6.244, 7.38, 17.976], [6.685, 7.254, 10.535], [2.476, 5.256, 12.702], [2.413, 5.836, 16.86], [6.687, 9.668, 14.289], [5.795, 7.478, 16.676], [10.008, 6.162, 15.184], [4.533, 7.171, 16.304], [0.364, 0.068, 15.026], [9.04, 1.844, 18.316], [3.858, 3.164, 16.092], [2.694, 0.027, 12.713], [9.909, 9.77, 15.514], [2.306, 6.371, 11.921], [3.607, 10.432, 13.717], [9.462, 5.016, 16.327], [5.873, 5.32, 13.798], [7.248, 3.419, 15.619], [5.981, 10.338, 15.888], [10.278, 8.949, 16.595], [4.852, 9.892, 13.563]]}, "structure_after_r2SCAN": {"cell_angstrom": [10.5, 10.5, 29.0], "elements": "Si O Si O O O O O O Si O O Si O O O Si O O O Si O O O Si O O O O O Si O Si Si Si Si Si Si O O O O O Si Si O O O Si O O Si O Si Si O O Si O Si O O O O Si O O O O O Si O O O O Hf O O O O Hf O O Hf O Hf Hf O O O O O Hf O Hf O Hf O Hf Hf Hf O Hf O Hf O Hf O Hf O O Hf O O Hf O Hf O O O O O O Hf Hf Hf Hf O O O O Hf O O O O O O O O O Hf O O B O O B O Nb B O O O O O O B O B Nb O B O O O", "tags": "1101011001111011100000001111101011110001110010010010100110011011100100011222211212221212111121121112121222112221121122111211122112222222111122121111111111111111111111", "positions_angstrom": [[7.284, 4.835, 13.257], [7.253, 0.532, 12.957], [9.562, 9.841, 6.52], [0.328, 9.68, 11.763], [8.583, 8.67, 5.912], [10.025, 4.283, 11.225], [0.754, 1.803, 11.824], [3.155, 3.699, 8.075], [9.185, 4.072, 5.815], [3.489, 6.937, 10.947], [2.133, 0.15, 10.132], [0.928, 8.414, 9.544], [7.927, 7.544, 9.587], [2.905, 9.26, 7.808], [3.382, 8.316, 10.142], [5.896, 3.505, 9.91], [2.327, 9.224, 9.351], [1.441, 1.63, 7.511], [7.373, 2.01, 5.995], [2.531, 6.176, 7.525], [7.741, 3.559, 6.446], [5.068, 5.57, 7.805], [2.299, 7.861, 5.584], [6.284, 1.317, 8.266], [1.461, 0.349, 11.635], [1.418, 3.159, 9.829], [10.304, 7.039, 11.549], [4.553, 4.251, 12.095], [6.026, 9.75, 11.018], [8.574, 0.166, 7.537], [6.004, 8.244, 11.69], [7.752, 3.458, 8.102], [2.83, 7.681, 16.442], [6.932, 2.497, 9.169], [5.655, 3.258, 11.497], [6.57, 0.706, 11.48], [7.122, 0.737, 7.01], [2.515, 6.272, 5.908], [0.587, 4.054, 7.531], [3.242, 0.725, 14.942], [5.274, 1.697, 11.687], [3.631, 5.71, 9.894], [2.121, 0.061, 5.607], [1.067, 1.28, 5.942], [9.355, 5.762, 11.23], [4.037, 5.784, 5.431], [10.129, 0.573, 5.608], [2.238, 8.634, 15.302], [3.575, 5.255, 8.359], [0.416, 9.106, 7.032], [7.014, 3.542, 12.342], [7.108, 8.424, 6.611], [8.251, 5.796, 12.432], [5.492, 5.781, 6.244], [1.964, 9.177, 6.482], [6.776, 8.32, 13.111], [2.377, 8.67, 17.712], [1.657, 3.068, 8.247], [7.347, 8.009, 8.171], [0.863, 3.35, 11.332], [8.721, 6.113, 9.75], [6.373, 9.893, 6.452], [4.675, 7.349, 11.97], [1.794, 4.118, 12.425], [10.379, 8.47, 10.784], [0.985, 2.749, 5.233], [1.237, 5.369, 5.359], [7.524, 1.549, 10.41], [6.233, 7.219, 5.978], [6.572, 4.59, 5.918], [0.334, 4.105, 5.93], [8.905, 8.723, 10.144], [3.676, 10.129, 19.756], [2.235, 8.688, 21.946], [0.472, 3.754, 23.761], [3.984, 7.574, 22.233], [5.729, 6.167, 21.747], [2.197, 3.379, 18.473], [3.206, 0.915, 17.489], [7.488, 0.947, 23.698], [5.361, 0.803, 19.709], [3.98, 3.758, 23.76], [0.478, 0.945, 23.704], [3.977, 2.323, 22.235], [7.548, 7.496, 20.152], [0.484, 7.571, 22.24], [9.213, 6.373, 19.633], [7.476, 3.757, 23.757], [7.496, 5.031, 19.645], [0.022, 3.964, 16.132], [5.733, 1.927, 18.049], [7.556, 4.256, 16.863], [9.226, 4.907, 23.334], [6.71, 8.165, 15.79], [5.822, 6.496, 19.594], [2.222, 0.911, 21.75], [9.593, 0.712, 19.524], [8.01, 4.424, 14.681], [7.154, 3.324, 18.686], [2.226, 4.906, 23.335], [4.704, 1.681, 16.233], [5.728, 3.438, 21.94], [2.236, 8.543, 19.683], [3.976, 6.198, 23.701], [0.474, 2.32, 22.232], [3.99, 9.006, 23.761], [8.252, 8.803, 17.088], [0.472, 7.435, 20.054], [5.729, 4.908, 23.329], [7.483, 9.007, 23.759], [5.734, 8.691, 21.938], [1.752, 10.378, 16.269], [0.904, 10.128, 19.764], [9.227, 6.167, 21.754], [0.257, 3.156, 17.932], [3.39, 5.39, 13.709], [9.237, 10.159, 23.33], [9.237, 8.688, 21.946], [8.824, 6.983, 17.658], [0.472, 2.239, 20.085], [8.261, 10.008, 18.643], [0.488, 9.004, 23.767], [5.114, 4.914, 18.551], [3.413, 4.627, 17.546], [2.259, 1.261, 19.374], [7.479, 2.323, 22.228], [5.736, 10.156, 23.33], [6.336, 2.768, 15.388], [8.474, 9.932, 15.214], [5.731, 0.914, 21.747], [7.475, 6.199, 23.706], [7.484, 7.574, 22.234], [3.98, 0.947, 23.703], [2.225, 3.435, 21.949], [9.232, 0.914, 21.743], [2.22, 6.162, 21.751], [0.685, 1.122, 17.796], [4.04, 2.16, 20.116], [3.981, 7.402, 20.057], [10.022, 4.961, 18.449], [0.478, 6.196, 23.711], [2.235, 10.156, 23.335], [7.233, 1.917, 20.149], [9.226, 3.441, 21.941], [4.613, 5.037, 13.24], [6.129, 7.793, 17.985], [6.682, 7.326, 10.564], [2.441, 5.289, 12.677], [2.375, 6.188, 16.861], [6.594, 9.834, 14.291], [5.708, 7.834, 16.678], [9.809, 6.561, 15.182], [4.448, 7.56, 16.286], [0.268, 0.412, 14.976], [8.922, 2.348, 18.354], [3.885, 3.508, 16.123], [2.625, 0.104, 12.722], [9.824, 10.111, 15.479], [2.287, 6.395, 11.885], [3.538, 10.602, 13.724], [9.335, 5.409, 16.345], [5.828, 5.402, 13.76], [7.201, 3.716, 15.626], [5.907, 10.586, 15.882], [10.197, 9.341, 16.603], [4.774, 10.025, 13.586]]}, "run_times": ["melt and quench of 2 cells with the learned potential PET-MAD, 64 runs (166 atoms): 2,622 to 7,358 s each on 4 vCPUs (AMD EPYC, Intel Xeon).", "r²SCAN relaxation, 128 runs (166 atoms): 108 to 1,376 s each on 16 vCPUs (AMD EPYC, Intel Xeon).", "HSE06 single point, 4 runs (166 atoms): 600 to 848 s each on 16 vCPUs (AMD EPYC, Intel Xeon)."]}